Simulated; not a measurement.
{"formula": "Mn2Ni9Ga", "space_group": "P4/mmm", "property": "magnetic moments under pressure", "method": {"name": "r²SCAN, from cells of slightly less and more volume with the shape and atoms relaxed, at 0 K", "program": "dft", "known_error": "In our tests of r²SCAN on three strongly magnetic metals, the net moment's fall with pressure was within 12% of the measured one in two of them, but three times too small in YFe₂, and in 29 crystals whose d ln m/d ln V was 1 or more, another meta-GGA found no magnetic order in half, and typically differed by a factor of two in the rest."}, "notes": ["The remaining notes are on the crystal's structure and ground state.", "r²SCAN can give a metal moments that are too large, or that the real one lacks, and can choose the wrong order."], "values": {"log_moment_slope_with_log_volume": 0.77, "hydrostatic_bulk_modulus_GPa": 191}, "structure": {"cell": {"a": 3.553, "c": 10.573}, "sites": [["Mn", "2g", 0, 0, 0.3326], ["Ni", "1c", 0.5, 0.5, 0], ["Ni", "2e", 0, 0.5, 0.5], ["Ni", "2h", 0.5, 0.5, 0.332], ["Ni", "4i", 0, 0.5, 0.1656], ["Ga", "1a", 0, 0, 0]], "relaxed_in": "r²SCAN", "starting_structure": "a calculated one from the Alexandria database"}, "ground_state": {"method": "r²SCAN", "program": "dft", "energy_above_hull_meV_per_atom": 3, "magnetic_order": "ferromagnetic"}, "notes_on_the_results": {"notes": ["With 2% less and more volume (steps of 0.02 in ln V), and the shape and atoms relaxed, in the same magnetic order, the pressure changes by +4.00 and −3.64 GPa, which is a bulk modulus of 191 GPa. Each 1% of volume changes a by 0.33% and c by 0.34%.", "The integral of the spin density's size, which is 1.18 μB per atom, changes by −1.61% when squeezed and by +1.49% when stretched, so d ln m/d ln V is 0.77. The net moment changes by −0.178 and +0.160 μB per formula unit."]}, "run_times": {"this_property": ["r²SCAN relaxation in a fixed cell, 7 runs (12 atoms, 726 k-points, spin-polarised): from 18 s (1 step) to 38 s (3 steps) on 16 vCPUs, summing to 3.1 min."]}}